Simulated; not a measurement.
{"kind": "a ferroelectric domain wall's energy and its barrier to moving", "material": "ZrO₂", "phase": "the polar orthorhombic phase (Pca2₁), with its long axis a, its polar and spacer layers of oxygen stacked along b, and its polar axis c. Its non-polar parent is taken as the cubic fluorite", "condition": "a bulk crystal strained across its polar axis, by 0% along a and +3% along b, with c relaxed, as in a film", "wall": "180° wall on (010), with the tetragonal pattern reversed and the polar layers in register, which is locally Pbca", "domains": "B is A under the operation (a,b,−c) about a cation's site of the cubic fluorite. The tetragonal pattern is the oxygen columns' alternating shift along a.", "route": "As the wall moves, the threefold oxygens pass through the cations' plane, into the next tetrahedron along c. A layer that is half switched shears towards the monoclinic phase, and isn't counted as a form of this wall.", "method": "Plane-wave PAW DFT at 0 K, with no applied field and no zero-point energy, in our DFT code, whose builds are named with the runs below. The main method is r²SCAN+rVV10, on whose forces the structures were relaxed. The periodic cell has 132 sites and two walls, and is 57 Å long. Its first two vectors are the single domain's, and its third was free, under that domain's own stress, so that the energies are enthalpies. The two domains were joined at a plane and relaxed, from 1 start. The learned potential PET-MAD then relaxed 15 shaken or shifted copies of one wall, and found no other low form that passed our tests, which bar a sheared one. The step is a climbing elastic band of 9 images, on which one wall moves by 5.21 Å to its next like place, everywhere at once. PET-MAD relaxed 4 starting paths, and DFT 2 of them, with steps that the potential proposed. The barrier counts from the wall's own form, and a band can pass a monoclinic layer that lies lower than its images show. For those starts and steps, a rough term for long-range electric fields was added to the potential. All that was done again in r²SCAN and PBEsol, each from its own relaxed crystal. The values in LDA and HSE06 are single points on the main method's structures, stretched to each one's own lattice, which tend to agree better than separate relaxations would. Our DFT code's energies are on a 4×4×1 k-mesh through Γ, where the relaxations had it shifted, at a cutoff of 540 eV (510 in HSE06). Its search for lower electronic states was on for each of those points, which were closed shells, without spin. A real wall moves far more easily, by small nuclei and with the help of heat.", "numerical_checks": "In a few early wurtzites and PbTiO₃, VASP's wall energies and barriers on the same structures lay within 3% of these. In 19 walls a search three times as wide changed no energy by over 0.1%, and lowered no barrier by over 3.4 mJ/m² (7%). In short cells of 17 wurtzites and PbTiO₃ the RPA's wall energies lay 3 to 14% over r²SCAN's, and its barriers within 9%. In AgI, CuI and CuBr its energies were 25 to 290% higher, and its barriers up to 41%. In nine fluorites its energies lay within 3%, but for the Pbca wall's, which were about 10 mJ/m² (35 to 71%) lower, and its barriers were up to 54% higher. In longer cells GaN's values moved by under 1%, and the energy and barrier of PbTiO₃'s 90° wall by 1.5 and 11%.", "series": ["The 180° wall on (010), with the tetragonal pattern reversed and the polar layers in register, which is locally Pbca, moving so that the threefold oxygens pass through the cations' plane, into the next tetrahedron along c, in bulk ZrO₂ that is strained across its polar axis, changing the strain along b"], "lab_check": "No measured wall energy, barrier or binding energy was found for HfO₂ or ZrO₂, so these values are unchecked. Of the first twelve 180° walls calculated in Hf₀.₅Zr₀.₅O₂, the main method's lowest is the one that is locally Pbca, which is the one that has been imaged (PMC8814215). That is a weak test, since earlier calculations agree. A preprint's line scans find more La at two of HfO₂'s walls than in the domains (arXiv:2603.15041), and our mark, set beforehand, was that La paired with a vacancy binds by over 0.05 eV at more than half of the walls. It does so at four of the six that were calculated, one of them by only 0.07 eV, and the other two give no binding, since the vacancy hops. That too is weak, as it tests only a sign, and our rule for telling a hop was settled after those runs.", "wall_energy_mJ_per_m2": {"r²SCAN+rVV10": 5.6, "r²SCAN": 17.9, "PBEsol": 8.3, "LDA": -2.4, "HSE06": 23.9}, "barrier_to_one_step_mJ_per_m2": {"r²SCAN+rVV10": 213.1, "r²SCAN": 222.6, "PBEsol": 209.8, "LDA": 222.3, "HSE06": 249.5}, "agreement": "The methods disagree on the sign of the wall's energy, and span 110% of the largest value. The methods agree on the sign of the barrier, and span 16% of the largest value.", "frame": "The wall lies in the xy plane, with the domain A above it and B below, and a step moves it upwards, so that B grows. From the non-polar parent, A's cations are shifted against its anions towards +x, and B's towards −x, and at a 90° wall both towards +z as well. A row is a line of atoms along x.", "in_r²SCAN+rVV10": {"single_domain": {"lattice_Å": {"a": 5.271, "b": 5.212, "c": 5.033}, "tensile_stress_GPa": {"a": 2.9, "b": 10.5, "c": 0.0}, "change_of_polarisation_as_the_wall_passes_by_Berry_phases_µC_per_cm2": 135.8}, "expansion_across_the_wall_pm": -3, "offset_of_A's_cation_lattice_from_B's_along_x_and_y_pm": [-7, 0], "rows_across_the_wall": {"columns": "element, height above the wall (Å), shift along x (Å) from the middle of its four cations in the cubic parent", "rows": ["O -7.8 0.543", "O -7.8 0.545", "O -5.2 0.011", "O -5.2 0.011", "O -2.6 0.578", "O -2.6 0.590", "O 0.0 0.012", "O 0.0 -0.013", "O 2.6 -0.589", "O 2.6 -0.578", "O 5.2 -0.011", "O 5.2 -0.011", "O 7.8 -0.545", "O 7.8 -0.542"]}, "bonds_and_charges": {"about": "An ion's neighbours are the counter-ions within 1.27 times the mean of its three shortest bonds.", "in_a_domain": {"O": {"least_and_most_Bader_charge": [-1.35, -1.34]}, "Zr": {"ions_by_number_of_neighbours": {"7": 4}, "shortest_mean_longest_bond_Å": [2.062, 2.175, 2.284], "least_and_most_Bader_charge": [2.69, 2.69]}}, "within_2.9_Å_of_the_wall": {"O": {"least_and_most_Bader_charge": [-1.35, -1.34]}, "Zr": {"ions_by_number_of_neighbours": {"7": 4}, "shortest_mean_longest_bond_Å": [2.066, 2.172, 2.244], "least_and_most_Bader_charge": [2.69, 2.7]}}, "the_same_at_the_top_of_the_step": {"Zr": {"ions_by_number_of_neighbours": {"6": 2, "7": 4}, "shortest_mean_longest_bond_Å": [2.041, 2.164, 2.252], "least_and_most_Bader_charge": [2.68, 2.7]}, "O": {"least_and_most_Bader_charge": [-1.36, -1.34]}}}, "step": {"wall's_area_in_the_cell_Å2": 26.5, "images'_energies_meV": [0, 32, 205, 352, 159, 45, 171, 353, 203, 31, 0], "share_of_the_step's_dipole_by_formal_charges": [0.0, 0.04, 0.14, 0.28, 0.46, 0.5, 0.55, 0.72, 0.86, 0.97, 1.0], "furthest_move": "O, by 1.27 Å", "order": "The cell's 2 moving rows go partly out of step.", "field_that_would_tilt_every_image_below_the_start_to_first_order_MV_per_cm": 12.0}}, "in_r²SCAN": {"lattice_Å": {"a": 5.286, "b": 5.224, "c": 5.048}, "tensile_stress_GPa": {"a": 2.6, "b": 10.4, "c": 0.0}, "change_of_polarisation_as_the_wall_passes_by_Berry_phases_µC_per_cm2": 139.3}, "in_PBEsol": {"lattice_Å": {"a": 5.256, "b": 5.202, "c": 5.019}, "tensile_stress_GPa": {"a": 2.8, "b": 10.1, "c": 0.0}, "change_of_polarisation_as_the_wall_passes_by_Berry_phases_µC_per_cm2": 135.2}, "band_edges": {"about": "On the k-mesh, with the potentials lined up in the middles of the domains.", "r²SCAN+rVV10": {"gap_of_a_single_domain_eV": 4.307, "gap_of_the_cell_with_walls_eV": 4.186, "shifts_of_its_valence_and_conduction_edges_eV": [-0.01, -0.13]}, "HSE06": {"gap_of_a_single_domain_eV": 5.439, "gap_of_the_cell_with_walls_eV": 5.309, "shifts_of_its_valence_and_conduction_edges_eV": [-0.01, -0.14]}}, "structure_in_r²SCAN+rVV10": {"about": "The atoms within 5.5 Å of the plane where the domains were joined, in Å.", "cell": [[5.033, 0.0, 0.0], [0.0, 5.271, 0.0], [-0.001, 0.002, 57.281]], "atoms": ["O 1.305 1.425 -5.026", "O 3.822 1.210 -5.025", "O 1.305 4.063 -5.381", "O 3.822 3.843 -5.381", "Zr 0.039 2.793 -3.981", "Zr 2.555 -0.159 -3.980", "O -0.657 1.949 -2.220", "O 1.859 0.686 -2.220", "O -0.646 4.584 -2.976", "O 1.871 3.321 -2.976", "Zr 0.007 0.168 -1.212", "Zr 2.523 2.467 -1.211", "O 1.273 1.368 0.198", "O 3.789 1.267 0.198", "O 1.247 3.903 -0.202", "O 3.764 4.004 -0.202", "Zr -0.002 2.804 1.208", "Zr 2.514 -0.168 1.208", "O 0.651 1.949 2.972", "O 3.167 0.686 2.972", "O 0.661 4.585 2.216", "O 3.178 3.322 2.216", "Zr -0.034 0.159 3.977", "Zr 2.482 2.477 3.977", "O 1.216 1.209 5.377", "O 3.732 1.428 5.376", "O 1.215 3.846 5.021", "O 3.732 4.061 5.022"]}, "run_times": ["r²SCAN+rVV10 relaxation of the unit cell in our DFT code, with starts or steps proposed by the learned potential PET-MAD, and its Berry phases, 2 runs (12 atoms): 42 to 62 s each on 8 vCPUs (AMD EPYC).", "r²SCAN+rVV10 relaxations and elastic bands of a clean wall in our DFT code, with starts or steps proposed by the learned potential PET-MAD and a rough term for long-range fields (132 atoms): 6,532 s on 16 vCPUs (Intel Xeon).", "r²SCAN+rVV10 single points in our DFT code, with a search for lower electronic states (132 atoms): 1,301 s on 16 vCPUs (Intel Xeon).", "LDA relaxation of the unit cell in our DFT code, with starts or steps proposed by the learned potential PET-MAD, and its Berry phases, 2 runs (12 atoms): 42 to 99 s each on 8 vCPUs (AMD EPYC, AMD EPYC 9755).", "LDA single points in our DFT code, with a search for lower electronic states (132 atoms): 148 s on 16 vCPUs (AMD EPYC).", "HSE06 relaxation of the unit cell in our DFT code, with starts or steps proposed by the learned potential PET-MAD, 2 runs (12 atoms): 51 to 73 s each on 8 vCPUs (AMD EPYC).", "HSE06 single points in our DFT code, with a search for lower electronic states (132 atoms): 6,019 s on 32 vCPUs (AMD EPYC 9755).", "r²SCAN relaxation of the unit cell in our DFT code, with starts or steps proposed by the learned potential PET-MAD, and its Berry phases, 2 runs (12 atoms): 49 to 106 s each on 8 vCPUs (AMD EPYC, Intel Xeon).", "r²SCAN relaxations and elastic bands of a clean wall in our DFT code, with starts or steps proposed by the learned potential PET-MAD and a rough term for long-range fields (132 atoms): 5,813 s on 16 vCPUs (AMD EPYC).", "r²SCAN single points in our DFT code, with a search for lower electronic states (132 atoms): 1,073 s on 16 vCPUs (Intel Xeon).", "PBEsol relaxation of the unit cell in our DFT code, with starts or steps proposed by the learned potential PET-MAD, and its Berry phases, 2 runs (12 atoms): 51 to 66 s each on 8 vCPUs (AMD EPYC).", "PBEsol relaxations and elastic bands of a clean wall in our DFT code, with starts or steps proposed by the learned potential PET-MAD and a rough term for long-range fields (132 atoms): 6,794 s on 16 vCPUs (AMD EPYC 9755).", "PBEsol single points in our DFT code, with a search for lower electronic states (132 atoms): 347 s on 16 vCPUs (Intel Xeon)."]}